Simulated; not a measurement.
{"formula": "Ba3AlF9", "space_group": "Pnma", "property": "point defect", "of": {"defect": "interstitial H"}, "method": {"name": "r²SCAN supercell at one k-point, searched from several starting structures in PBEsol, relaxed in VASP, given its energies by single points in our DFT code, corrected for its size, and set against HSE06's band edges", "program": "VASP 6.6.1 for the supercells' structures, with our DFT code for their energies, our DFT code for the band edges and the permittivity, and pydefect 0.10.1 for the correction", "known_error": "Hydrogen's levels were 0.07 eV from measured ones on average in eight semiconductors, though in wide gaps it came out deep where a shallow state is also seen; formation energies were 0.5 eV off for Schottky and Frenkel pairs, nearly all in halides, and a like calculation of neutral oxygen vacancies was 0.8 eV off. All those tests but the oxygen vacancies' had VASP's energies for the supercells, and not our DFT code's. The cells weren't relaxed again in our DFT code, which would usually change the energies only slightly."}, "notes": ["Charges from +1 to −1 were calculated, in a supercell of 104 atoms whose images lie 11.1 Å apart. There, at one mean-value k-point, away from Γ, VASP relaxed eleven defect structures with PBEsol, and then, with r²SCAN, the best at each charge that the defect held. A relaxation stops, often at its first step in the second functional, once it is predicted to gain under 4 meV more in the first or 8 meV in the second, and that gain is counted. One that runs out of steps may have up to 50 meV left. The size correction (after Kumagai and Oba) uses a static permittivity of 8 to 55 by axis.", "Only its likeliest places were calculated, so a lower one may have been missed. Only the nearest neighbours are listed, so longer bonds may be left out. HSE06 often makes so wide a gap too narrow, by a few tenths of an eV or, in the widest, by over 2 eV, so levels may lie further from one edge or both than is given, and one just inside the true gap may be missed. The edges' error also passes into the formation energies of charged states, and of those with a shallow or localised carrier.", "The remaining notes are on the crystal's structure and ground state.", "The gap of a halide in r²SCAN is typically 25 to 35% too narrow, by our tests."], "structure": {"cell": {"a": 10.072, "b": 5.543, "c": 14.835}, "sites": [["Ba", "4c", 0.053, 0.25, 0.1015], ["Ba", "4c", 0.1699, 0.25, 0.5429], ["Ba", "4c", 0.2653, 0.25, 0.8202], ["Al", "4c", 0.4788, 0.25, 0.1682], ["F", "4c", 0.1381, 0.25, 0.275], ["F", "4c", 0.3281, 0.25, 0.1011], ["F", "4c", 0.3601, 0.25, 0.6523], ["F", "8d", 0.0458, 0.0179, 0.4071], ["F", "8d", 0.0812, 0.5192, 0.7413], ["F", "8d", 0.1491, 0.0032, 0.9567]], "relaxed_in": "r²SCAN", "starting_structure": "a measured one from the Crystallography Open Database"}, "values": {"host_band_gap_eV": 8.95, "stable_charges": [1, -1], "transition_levels": [{"charges": "+1/-1", "above_valence_band_eV": 5.86, "below_conduction_band_eV": 3.09}], "formation_energy_with_fermi_level_at_valence_band_top_eV": {"+1": -3.41, "0": 3.25, "-1": 8.31}, "formation_energy_with_fermi_level_in_mid_gap_eV": 1.07, "growth_for_these_energies": {"favours_the_defect": "most", "chemical_potentials_from_elements_at_0_K_eV": {"H": -0.71}, "in_equilibrium_with": ["H₂ gas at 1000 K and 1 bar"]}}, "ground_state": {"method": "r²SCAN", "program": "our DFT code", "energy_above_hull_meV_per_atom": 8, "magnetic_order": "none"}, "notes_on_the_results": {"notes": ["Aligned by the mean electrostatic potential, HSE06's valence-band top lies 1.06 eV below r²SCAN's, and its conduction-band bottom 0.29 eV above r²SCAN's, whose gap is 7.61 eV with the supercell's settings. Unless it is said below, a deep level stays put while those edges move, so its depth changes by that edge's shift.", "The formation energies and levels are from single points in our DFT code with r²SCAN, at the same k-point, on the structures that VASP relaxed: the perfect cell's and the defect's at charges of +1, 0 and −1. The elements' energies are our DFT code's too, as the chemical potentials are. The structures, the spins and the orbitals that decide which states count are VASP's. So are r²SCAN's own gap and band edges above.", "The level (+1/−1) takes more than one electron at once (negative U), and there the charge 0 lies 0.80 eV higher.", "At a charge of +1, it has 2 F at 1.15 Å, and one F atom has moved 1.2 Å towards it. At a charge of −1, it has 7 F at 2.41 to 2.92 Å and 4 Ba at 2.64 to 2.74 Å.", "H₂ is taken as no richer than at 1000 K and 1 bar, and all else is at 0 K. Steam and hydrogen's other gaseous compounds are counted only as solids at 0 K, so in a crystal that hydrogen reduces easily the true formation energy is higher. With the Fermi level less than 3.41 eV above the valence-band top, or less than 0.64 eV below the conduction-band bottom, its energy is below zero, so it would form until it had pushed the Fermi level back."]}, "run_times": {"this_property": ["Our DFT code, r²SCAN single point (52 atoms, 12 k-points): 26 s on 4 vCPUs (AMD EPYC).", "Our DFT code, HSE06 single point (52 atoms, 8 k-points): 2.5 min on 32 vCPUs (AMD EPYC).", "Our DFT code, r²SCAN single point with band energies (52 atoms, 30 k-points, bands at 4 k-points): 21 s on 16 vCPUs (AMD EPYC).", "Our DFT code, r²SCAN DFPT Γ-point phonons, permittivity and Born charges with their ground state (52 atoms, 12 k-points, further k-points of its own for the field's response): 3.6 min on 16 vCPUs (AMD EPYC).", "pydefect, finite-size charge corrections, 11 runs: 3 to 4 s each on 4 vCPUs (AMD EPYC), summing to 42 s.", "Our DFT code, r²SCAN single point, 4 runs (1 k-point): from 81 s (105 atoms, charged cell) to 3.1 min (105 atoms, spin-polarised) on 4 vCPUs (Intel Xeon), summing to 7.5 min.", "Its runs, timed or not, include those on the perfect crystal, and any on an element, but not those behind its hull of competing phases."]}}